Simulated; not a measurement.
{"formula": "LuPt3", "space_group": "Pm-3m", "property": "relaxed structure and ground state", "method": {"name": "r²SCANh", "program": "dft", "in_general": "The crystal is relaxed with density functional theory in a plane-wave PAW code, using r²SCANh, a hybrid of r²SCAN with a tenth of exact exchange, with spin. DFT starts from a learned potential's guess (PET-MAD or PET-OMat) where that lies near the starting structure, and from the starting structure too where the guess goes far. A few collinear magnetic orders are tried wherever a moment survives, and the relaxation keeps the starting symmetry unless such an order lowers it. All this is at 0 K, for perfectly ordered crystals, without zero-point energy, spin–orbit coupling, a Hubbard U or long-range dispersion forces. Here r²SCAN relaxes each crystal first and searches its magnetic orders. r²SCANh then relaxes it again on a coarser k-mesh, and its energy is corrected to the usual mesh by the change that r²SCAN shows between the two. That leaves an error of about 2 meV per atom in an insulator, and up to 20 in a metal. Where both functionals give a crystal no moments and a gap of over 0.15 eV, and r²SCAN shows that the coarser mesh displaces its structure, that is corrected in the same way."}, "notes": ["r²SCANh began from r²SCAN's result, and ran on a coarser k-mesh. Its energy is corrected to the usual mesh by the change that r²SCAN shows between the two, which in a metal leaves it uncertain by 5 to 20 meV per atom."], "values": {"volume_Å3_per_atom": 16.52, "density_g_per_cm3": 19.11, "formation_energy_eV_per_atom": -1.168, "band_gap_eV": 0.0, "magnetic_order": "ferromagnetic", "net_spin_moment_μB_per_formula_unit": 0.3, "largest_atomic_spin_moment_μB": 0.12}, "structure": {"cell": {"a": 4.043}, "sites": [["Lu", "1a", 0, 0, 0], ["Pt", "3c", 0, 0.5, 0.5]], "relaxed_in": "r²SCANh", "starting_structure": "a measured one from the Crystallography Open Database", "before_relaxation": {"space_group": "Pm-3m", "cell": {"a": 4.027}, "sites": [["Lu", "1a", 0, 0, 0], ["Pt", "3c", 0, 0.5, 0.5]]}}, "measured": ["Measured at an unlisted temperature: a = 4.027 Å (Erdmann and Keller, Journal of Solid State Chemistry 7, 40, 1973; COD 1523563). The relaxed volume is 1.2% larger."], "notes_on_the_results": {"notes": ["Relaxed LuPt₃: space group Pm-3m, 4 atoms in the primitive cell, 16.52 Å³ per atom, 19.11 g/cm³", "Neighbours: Lu has 12 Pt at 2.86 Å [cuboctahedron]. Pt has 4 Lu at 2.86 Å and 8 Pt at 2.86 Å [cuboctahedron].", "Formation energy: −1.168 eV per atom, from hcp Lu (space group P6_3/mmc, ferromagnetic in the lowest state that our search found in r²SCANh, unlike the real metal) and fcc Pt (space group Fm-3m, ferromagnetic in the lowest state that our search found in r²SCANh, unlike the real metal).", "Magnetism: ferromagnetic, with a net moment of 0.30 μB per formula unit (μ₀M = 0.053 T). The moments within atomic spheres, whose radii are about 0.4 of each atom's shortest bond and so grow with it, are Pt 0.12 μB. r²SCAN gives smaller moments or none. These came from a start with parallel high spins in r²SCANh, which ended 3 meV per atom below its run from r²SCAN's state, before any atom moved. Opposed spins of that size weren't tried, so they may lie lower.", "r²SCAN had relaxed the crystal to 16.63 Å³ per atom.", "Band gap (r²SCANh): none, so it is a metal."]}, "run_times": {"this_calculation": ["r²SCAN single point, 10 runs (4 atoms): from 3 s (500 k-points, light settings) to 14 s (3,456 k-points, spin-polarised) on 4 vCPUs, summing to 67 s.", "r²SCAN relaxation, 2 runs (4 atoms, 5 steps): 11 s (3,456 k-points) and 15 s (9×9×9 k-mesh) on 4 vCPUs.", "r²SCANh single point, 3 runs (4 atoms, 500 k-points): from 26 s to 1.7 min (spin-polarised) on 16 vCPUs, summing to 3.8 min.", "r²SCANh relaxation, 2 runs (4 atoms, 500 k-points, 4 steps): 70 s and 3.9 min (spin-polarised) on 16 vCPUs.", "Together these used 2.5 vCPU-hours."]}}